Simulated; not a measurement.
{"formula": "MgCdPo2", "space_group": "R3m", "property": "refractive index and optical absorption", "method": {"name": "r²SCAN+rVV10 by independent particles, moved to HSE06's gap, without excitons, local fields, phonons or spin–orbit coupling", "program": "dft", "known_error": "In our test on PbTe, whose gap spin–orbit coupling nearly closes, this method falsely made it a solar cell of 28% efficiency."}, "notes": ["If p, d or f levels of Po form a band edge, spin–orbit coupling mixes them, which can shrink the spread between polarisations.", "The onsets share the error of HSE06's gap. We have no test against measurement on compounds of Po or At, and in our tests on 56 of Tl, Pb or Bi, HSE06 without spin–orbit coupling missed the measured gap by 0.5 eV on average, and was usually too wide.", "The remaining notes are on the crystal's structure and ground state.", "Nearly all the compounds of Po from which the hull is built are copies of like elements' compounds, so a missing competing phase is likelier than usual.", "Without spin–orbit coupling, the gap in r²SCAN+rVV10 of a compound of Pb, Bi or Po can be far wider than the real one, as it is in PbTe and Bi₂Te₃.", "With spin–orbit coupling a gap in r²SCAN+rVV10 is usually too narrow, so it needn't be nearer the real one than the gap without."], "caution": "Some of these results are doubtful; see the notes after them.", "values": {"refractive_index_at_long_wavelengths": 2.84, "electronic_permittivity": 8.05, "refractive_index_at_589_nm": 3.08, "refractive_index_at_589_nm_by_polarisation": {"across c": 3.08, "along c": 3.07}, "birefringence_at_long_wavelengths": 0.042, "birefringence_at_589_nm": 0.013, "abbe_number": null, "onset_of_direct_absorption_at_1_per_μm_eV": 0.95, "onset_above_band_gap_eV": 0.07, "onset_of_direct_absorption_at_10_per_μm_eV": 2.25, "direct_absorption_at_589_nm_per_μm": 8.2, "efficiency_of_an_ideal_solar_cell_0.5_μm_thick_by_direct_absorption_percent": 27.0}, "structure": {"cell": {"a": 4.719, "c": 23.04}, "sites": [["Mg", "3a", 0, 0, 0], ["Cd", "3a", 0, 0, 0.4985], ["Po", "3a", 0, 0, 0.3724], ["Po", "3a", 0, 0, 0.8753]], "relaxed_in": "r²SCAN+rVV10", "starting_structure": "a calculated one, made by putting other elements into a structure from the Materials Project or the Crystallography Open Database, with its cell estimated from like compounds, by learned potentials and a fit to DFT's volumes"}, "ground_state": {"method": "r²SCAN+rVV10", "program": "dft", "energy_above_hull_meV_per_atom": 4, "magnetic_order": "none"}, "notes_on_the_results": {"notes": ["Spin–orbit coupling takes much of HSE06's gap, so this spectrum, which lacks it, may be far from the real one.", "Every transition is moved up by 0.24 eV, which makes the least direct gap 0.88 eV, as in HSE06. That is also its band gap.", "The transition across r²SCAN+rVV10's least direct gap, at Γ, is allowed: its Kane energy 2|p|²/m is 8.90 eV, as a mean over polarisations (13 across c and 0.00 along c). That is summed over the 2 transitions within about 0.03 eV of the lowest. Another strong transition lies only 0.07 eV higher, and isn't counted.", "Some polarisation reaches 1 per μm at 0.92 eV, and at 1.01 eV all of them do, a spread of 0.09 eV. By axis, it is first reached at 0.92 eV across c and 1.01 eV along c.", "Up to 8 eV, the mean ε₂, smoothed by 0.1 eV, has peaks of 13 at 4.8 eV and 8.4 at 6.1 eV.", "Light of 589 nm lies above the direct gap, so the index there is the real part of a complex one, which we haven't tested and which can change fast with the wavelength. The mean index rises by 0.1285 from 656 to 486 nm, for an Abbe number of 16.2, which doesn't count, since the crystal absorbs at or near those wavelengths.", "Sunlight (AM1.5G) offers 52.1 mA/cm² above the band gap of 0.88 eV, of which a film 500 nm thick on a mirror, with no reflection at its front, absorbs 49.5. With only the radiative loss of a perfect absorber with that gap, a film's efficiency would be 27.0%.", "Spin–orbit coupling, which is left out, narrows the least direct gap by 0.83 eV, and may move the onsets by as much. The absorption at 589 nm could then be much stronger. A solar cell's efficiency could be far from this one.", "Spin–orbit coupling may invert these bands, which would make this spectrum's edge false."]}, "run_times": {"this_property": ["HSE06 single point with band energies (4 atoms, 108 k-points, bands at 1 k-point): 32 s on 16 vCPUs (AMD EPYC).", "r²SCAN+rVV10 single point with independent-particle optics, 2 runs (4 atoms, 256 k-points): 24 s (1 k-point for the optics, 8 empty bands) and 14 min (26 empty bands, k·p interpolation between the k-points) on 4 vCPUs (Intel Xeon).", "Together these used 67 vCPU-minutes."]}}